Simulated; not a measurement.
{"formula": "CuMg2F6", "space_group": "Cmce", "property": "band gap", "method": {"name": "HSE06, without phonons or spin–orbit coupling", "program": "dft", "known_error": "In our tests on 44 magnetic insulators of 3d metals, HSE06 missed the measured gap, mostly an edge of absorption, by 0.7 eV on average, and was usually too wide."}, "notes": ["The least direct gap is taken within one spin.", "HSE06's band edges were sought on its k-mesh, at points where the ground state's bands lie at or near their edges, and where its own levels pointed to a narrower gap. So a place that symmetry doesn't fix is usually taken from those bands, and is only rough.", "Excitations within a partly filled d shell can absorb light far below this gap.", "Coordinates of k are in the reciprocal axes of the conventional cell.", "The remaining notes are on the crystal's structure and ground state.", "r²SCAN can choose the wrong magnetic order, or give one to a crystal that really has none."], "caution": "The crystal's structure or ground state is in some doubt; see the notes after the results.", "structure": {"cell": {"a": 14.856, "b": 5.274, "c": 4.889}, "sites": [["Cu", "4a", 0, 0, 0], ["Mg", "8d", 0.3332, 0, 0], ["F", "8e", 0.25, 0.1637, 0.25], ["F", "16g", 0.0889, 0.16, 0.7806]], "relaxed_in": "r²SCAN", "starting_structure": "a guess, made by putting other elements into another crystal's structure, and relaxing or resizing it with learned potentials"}, "values": {"band_gap_eV": 5.46, "gap_type": "indirect, but nearly direct", "valence_top_at": "zone-boundary point k = (1, 0, 0)", "conduction_bottom_at": "near k = (1, 0, 0.33)", "least_direct_gap_eV": 5.48, "least_direct_gap_at": "Γ", "sizes_of_the_largest_moments_within_atomic_spheres_μB": {"Cu": 0.82}}, "ground_state": {"method": "r²SCAN", "program": "dft", "energy_above_hull_meV_per_atom": 86, "band_gap_eV": 2.14, "magnetic_order": "ferromagnetic", "kind_of_order_is_decided_in_this_method": false}, "notes_on_the_results": {"notes": ["Both edges belong to the minority spin.", "The remaining notes are on the crystal's structure and ground state.", "Another structure of this formula, one from Alexandria in space group P4_2/mnm, lies 60 meV per atom below the crystal.", "The magnetic order is undecided, since the lowest states are too close to rank with confidence.", "The gap depends on the order: in r²SCAN and on the same k-points, another state, with opposed spins and no net moment, has a gap that is 0.05 eV wider."]}, "run_times": {"this_property": ["HSE06 single point with band energies (18 atoms, 36 k-points, bands at 6 k-points, spin-polarised): 28 s on 16 vCPUs (AMD EPYC)."]}}